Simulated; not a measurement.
{"property": "binding of a point defect to a dislocation", "host": "AlSb", "host_structure": "zinc-blende", "dislocation": "30° Shockley partial", "burgers_vector": "1/6⟨112⟩, 2.52 Å long", "line": "⟨110⟩", "glide_plane": "{111}", "core": "Sb core", "form": "glide set, with its core atoms paired along the line", "defect": "Te in place of Sb", "series": ["Substitutes for Sb, and its vacancy, at the 30° Shockley partial (Sb core) in AlSb, by defect", "Te in place of Sb at the dislocations of AlSb, by dislocation"], "definition": "The defect's energy in the perfect crystal less that at its best place found at the core, each over the same cell without it, so that a positive value means attraction. The defect is defined by the atoms added and removed, and may take any shape. The main value has the Fermi level at the middle of each method's own gap, and on each side the charge that HSE06 makes stable there, among those found. The cores' own bands keep their filling.", "cell": "A periodic cell of 576 atoms, 17.5 Å long along the line, has two straight dislocations of opposite sign, joined by a ribbon of intrinsic stacking fault. Each lies 21 Å from the nearest other, and the cell was strained to cancel its mean stress, except along the line. The two cores are chemically unlike, and can carry opposite charges, which shifts each one's electrostatic potential. One dislocation takes the defect.", "method": "Plane-wave PAW DFT in our DFT code, at 0 K, with no vibrations or spin–orbit coupling. Every run has a cutoff of 330 eV (the middle of its fade, and below the program's default for many elements), with our DFT code's larger frozen core for Sb, and Gaussian smearing of 0.01 eV. r²SCAN relaxed the structures, at its own lattice. The values in HSE06 and a dielectric-dependent r²SCAN hybrid (9.7% exact exchange, which is 1/ε∞ in r²SCAN) are single points on those. Each supercell's energy follows our DFT code's search for lower electronic states, magnetic ones included. The reference is a perfect supercell of 576 atoms with the same length along the line. Forces are under 0.02 eV/Å, at the k-point (¼, ¼, ¼). Charged cells have Kumagai and Oba's correction, with r²SCAN's static permittivity (a mean of 11.6), and the two cells are aligned by the potential at the atoms farthest from the cores. A charge counts only where our own test finds its carriers bound to the defect, and not spread through the cell or along a core. A carrier that only a hybrid's own relaxation would trap is missed.", "search": "At the core the learned potential PET-MAD made 62 relaxations, from unlike sites and from random leaps. At each charge of the main search another learned potential relaxed 41 starts. DFT relaxed 30 structures: the lowest of those and some sites picked for their strain or bonding, and at other charges its own lowest and some with a bond opened, and some for their likeness to the crystal's best. The perfect crystal was searched likewise, with 3 in DFT.", "known_errors": "This kind of calculation missed its small check against measurements. In Si, r²SCAN binds neutral O 44% and neutral B 90% more strongly than measured, and neutral Au 53% more weakly, though measurements average over sites. A weaker check of sites, mostly against images of nitride alloys, passed with 9 of 10: in eight cases in GaN, AlN and diamond (four from one experiment) r²SCAN puts the solute on the observed side of the core, as its size alone would, and in GaN it picks the dislocation that gathers more Al, but not the one that gathers more Mg. Binding energies in other hosts, and the charge levels, are unchecked. In 15 repeats, a cell with 1.8 times the atoms changed r²SCAN's binding by 0.025 eV (3%) on average, and by up to 0.08 eV (20%) for a charged dopant in GaAs. In 5, a longer line changed it by 0.016 eV (1%) on average. In 29 random cases, two searches from different seeds, one twice as wide and neither with exchanges of atoms, gave main values within 0.05 eV in 25. For a vacancy and an interstitial in SiC they differed by 0.6 and 0.7 eV (19 and 66%). In 6 cases the energy at some charge differed by over 0.1 eV, so the other charges and the levels are less sure. On 67 bindings in 14 semiconductors, r²SCAN in VASP differed by 0.024 eV (2%) on average, and at most by 0.18 eV (43%), for Cu in InP. That leaves out five in which VASP ended in another spin state, and those in which it gave no value. In 58 tests of r²SCAN, PBEsol and RPBE on small cells, these settings gave forces within 0.5% of those at 600 eV with the default cores.", "doubts": ["A charged defect's binding here includes the electrostatic potential of a charged line, which depends on the distance to the other core, and in a real crystal on its screening.", "Some of these results are doubtful; see the notes after them."], "charge": {"at_the_core": -1, "in_the_perfect_crystal": 1}, "binding_energy_eV": {"r²SCAN": 1.02, "HSE06": 0.84, "dielectric-dependent r²SCAN hybrid": 1.0}, "agreement": "All find attraction. They span 0.18 eV, or 19% of their mean size.", "by_charge": {"+1": {"r²SCAN at the core": "4 Al at 2.70–2.76 Å, 0.0 μB", "r²SCAN in the perfect crystal": "4 Al at 2.77 Å, 0.0 μB", "binding_eV": {"r²SCAN": -0.04, "HSE06": -0.04}}, "0": {"r²SCAN at the core": "4 Al at 2.71–2.80 Å, 1.0 μB, and metastable, as freeing carriers to a band gains 0.21 eV", "r²SCAN in the perfect crystal": "leaves electrons in a band"}, "−1": {"r²SCAN at the core": "3 Al at 2.63–2.67 Å, 0.0 μB", "r²SCAN in the perfect crystal": "leaves electrons in a band"}, "−2": {"r²SCAN at the core": "3 Al at 2.64–2.72 Å, 1.0 μB, but not stable while the clean core is neutral, so the core itself may hold these carriers", "r²SCAN in the perfect crystal": "not calculated"}, "−3": {"r²SCAN at the core": "3 Al at 2.64–2.71 Å, 0.0 μB, but not stable while the clean core is neutral, so the core itself may hold these carriers", "r²SCAN in the perfect crystal": "not calculated"}}, "charge_levels": {"about": "Transitions between the charges that count, in eV above the perfect crystal's valence edge, so with no shallow, hydrogen-like ones. HSE06 has only the charges that r²SCAN makes stable in or near its gap, at the core or in the crystal. The core's are given only within the window in which the clean core stays neutral, as judged by the clean array's bands and by opening a bond to trap two carriers.", "r²SCAN": {"crystal's_gap": 1.52, "in_the_perfect_crystal": "none found", "window": [0.14, 0.78], "at_the_core": {"+1/−1": 0.23}, "binding_eV_with_the_Fermi_level_at_the_window's_ends": [-0.04, 1.06]}, "HSE06": {"crystal's_gap": 1.79, "in_the_perfect_crystal": "none found", "window": [0.14, 1.01], "at_the_core": {"+1/−1": 0.45}, "binding_eV_with_the_Fermi_level_at_the_window's_ends": [-0.04, 1.07]}}, "by_place": {"about": "r²SCAN's binding at each unlike place that it relaxed, with the charge +1 there and in the perfect crystal. It leaves out 5 where the defect didn't hold that charge or the other dislocation changed, which may be lower.", "columns": ["x from the core's middle (Å)", "y", "the clean site's volume (% over the crystal's)", "nearest atoms", "binding (eV)"], "rows": [[10.7, 9.8, 0.0, "4 Al at 2.77–2.78 Å", -0.01, "between the dislocations"], [1.2, -4.6, -4.5, "4 Al at 2.70–2.76 Å", -0.04], [-3.8, -0.9, -3.6, "4 Al at 2.70–2.80 Å", -0.08], [-2.0, 2.7, 5.8, "4 Al at 2.80–2.87 Å", -0.16], [1.9, 2.6, 4.3, "4 Al at 2.72–2.95 Å", -0.17], [1.0, -4.4, 1.4, "4 Al at 2.75–2.82 Å", -0.18]]}, "structures_in_r²SCAN": {"about": "Of the main states. Atoms are given in Å from the guest, with z along the line, and at the core y normal to {111}. The crystal's nearest neighbours are 2.68 Å apart. A Löwdin charge depends on its basis, and suits only a comparison of the two places.", "clean_core": {"period_ang": 8.74, "in_8.74_ang_of_line": {"rings_of_3_4_5_or_7_atoms": {"5": 3}, "atoms_without_their_four_usual_neighbours": {"Sb bonded to 3 Al and 1 Sb": 2}}, "shortest_and_longest_bonds_ang": {"Al–Sb": [2.63, 2.77], "Sb–Sb": [2.93, 2.93]}, "least_and_greatest_bond_angle_deg": [92, 124]}, "at_the_core": {"ang_from_the_core's_middle": 1.1, "side": "the extra half-plane's (compressed)", "clean_site's_Voronoi_volume_percent_over_the_crystal's": 8.3, "clean_site's_neighbours": {"Al": 3, "Sb": 1}, "electron's_potential_energy_at_the_clean_site_over_the_far_atoms'_eV": -0.57, "nearest_atoms": "3 Al at 2.63–2.67 Å", "ang_off_its_site": 1.28, "host_atoms_that_moved_over_0.3_bonds": 1, "Lowdin_charge_e": -0.04, "moment_added_to_the_cell_muB": 0.0, "charge_correction_eV": 0.06, "atoms": ["Te 0.00 0.00 0.00", "Al -2.40 1.09 -0.13", "Al -0.06 -2.61 -0.52", "Al 2.26 1.04 -0.97", "Sb 3.52 0.15 1.27", "Sb 1.19 -3.47 1.66", "Sb -3.59 0.16 2.07", "Sb -1.97 3.72 0.31", "Al 2.21 1.01 3.48", "Sb -3.55 0.15 -2.37", "Sb -2.57 -3.44 -0.33", "Sb 1.95 3.67 -1.44", "Sb 1.14 -3.37 -2.80", "Sb -0.06 -0.05 4.55", "Al 0.61 4.52 0.68", "Al 3.66 -2.53 1.40", "Sb 3.47 0.15 -3.17", "Al -0.06 -2.66 3.92"]}, "in_the_perfect_crystal": {"nearest_atoms": "4 Al at 2.77 Å", "ang_off_its_site": 0.0, "host_atoms_that_moved_over_0.3_bonds": 0, "Lowdin_charge_e": 0.12, "moment_added_to_the_cell_muB": 0.0, "charge_correction_eV": 0.06, "atoms": ["Te 0.00 0.00 0.00", "Al 2.61 0.92 0.00", "Al -1.31 0.92 -2.26", "Al 0.00 -2.77 0.00", "Al -1.31 0.92 2.26", "Sb -3.80 -0.01 2.17", "Sb -1.25 3.58 2.17", "Sb -3.80 -0.01 -2.18", "Sb 1.27 -3.56 2.20", "Sb -1.25 3.58 -2.18", "Sb 3.78 -0.01 2.20", "Sb -2.54 -3.56 0.00", "Sb 0.02 -0.01 4.38", "Sb 1.27 -3.56 -2.20", "Sb 2.52 3.58 0.00", "Sb 3.78 -0.01 -2.20", "Sb 0.01 -0.01 -4.38"]}}, "notes_on_the_results": {"doubts": ["Atoms over two bonds from the defect moved by up to 1.6 Å, so the core has shifted or been rebuilt, and the value holds for one defect in each 17 Å of line."]}, "run_times": ["r²SCAN relaxation of the host alone in the dipole's cell, with a search for lower electronic states, in our DFT code (576 atoms): 37 s on one H100.", "a search of a defect's sites and shapes, with the learned potential PET-MAD, 2 runs (576 atoms): 159 to 215 s each on 16 vCPUs (AMD EPYC).", "r²SCAN relaxation of the defect in the dipole's cell, with a search for lower electronic states, in our DFT code, 30 runs (576 atoms): 38 to 168 s each on one H100.", "relaxations with a learned potential, and not DFT, 8 runs (576 atoms): 3 to 15 s each on one shared H100.", "r²SCAN relaxation of the host after the guest has left, in the dipole's cell, with a search for lower electronic states, in our DFT code, 3 runs (576 atoms): 39 to 51 s each on one H100.", "HSE06 single point of the defect in the dipole's cell, with a search for lower electronic states, in our DFT code, 3 runs (576 atoms): 72 to 75 s each on one H100.", "HSE06 single point of the host alone in the dipole's cell, with a search for lower electronic states, in our DFT code (576 atoms): 66 s on one H100.", "r²SCAN relaxation of carriers that the clean core traps, in the dipole's cell, with a search for lower electronic states, in our DFT code, 2 runs (576 atoms): 40 to 42 s each on one H100.", "HSE06 single point of carriers that the clean core traps, in the dipole's cell, with a search for lower electronic states, in our DFT code (576 atoms): 70 s on one H100.", "dielectric-dependent r²SCAN hybrid single point of the defect in the dipole's cell, with a search for lower electronic states, in our DFT code (576 atoms): 102 s on one H100.", "dielectric-dependent r²SCAN hybrid single point of the host alone in the dipole's cell, with a search for lower electronic states, in our DFT code (576 atoms): 89 s on one H100.", "r²SCAN relaxation of the host alone in the perfect supercell, with a search for lower electronic states, in our DFT code (576 atoms): 31 s on one H100.", "r²SCAN relaxation of the defect in the perfect supercell, with a search for lower electronic states, in our DFT code, 3 runs (576 atoms): 39 to 80 s each on one H100.", "HSE06 single point of the defect in the perfect supercell, with a search for lower electronic states, in our DFT code (576 atoms): 74 s on one H100.", "HSE06 single point of the host alone in the perfect supercell, with a search for lower electronic states, in our DFT code (576 atoms): 67 s on one H100.", "dielectric-dependent r²SCAN hybrid single point of the defect in the perfect supercell, with a search for lower electronic states, in our DFT code (576 atoms): 103 s on one H100.", "dielectric-dependent r²SCAN hybrid single point of the host alone in the perfect supercell, with a search for lower electronic states, in our DFT code (576 atoms): 93 s on one H100."]}